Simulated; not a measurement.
{"formula": "Al2(CN2)3", "space_group": "R-3c", "property": "a calculation that gave no result", "of": {"calculation": "a search for hops in a learned potential", "settings": {"ion": "Al", "by": "interstitial"}}, "method": {"name": "a search for hops in a learned potential, for the crystal as relaxed in r²SCAN", "program": "UPET 0.3.1, and the DFT code"}, "notes": ["The remaining notes are on the crystal's structure and ground state.", "The gap in r²SCAN is typically 20 to 30% too narrow, by our tests."], "structure": {"cell": {"a": 5.429, "c": 27.472}, "sites": [["Al", "12c", 0, 0, 0.1652], ["C", "18e", 0.3137, 0, 0.25], ["N", "36f", 0.001, 0.3874, 0.54]], "relaxed_in": "r²SCAN", "starting_structure": "a calculated one from the Alexandria database"}, "ground_state": {"method": "r²SCAN", "program": "dft", "energy_above_hull_meV_per_atom": 70, "magnetic_order": "none"}, "notes_on_the_results": {"notes": ["No barrier is given for interstitial Al, since the search in the learned potential failed to reach the saddle of a hop that may decide the barrier, and a second search, in PET-OMat, gave no sound path either. So DFT had no sound path to calculate. The search ran in the learned potential PET-MAD, in a supercell of 88 atoms that repeats every 10.9 Å, with the crystal's lattice held. The interstitial and its saddles were then relaxed again in a cell of 264 atoms (11.1 Å), whose energies are given. The potential has no notion of charge. The interstitial can rest in several forms. Form A is at (0.00, 0.00, 0.00), with 6 N at 2.05 Å and 6 C at 2.86 Å. Form B, which is 2.90 eV higher, is a pair of Al atoms 3.74 Å apart that share one Al site. Energies are counted from the interstitial's lowest form. The interstitial's lowest hops are one from form A to form B, in which 2 atoms move together, by 1.94 and 1.51 Å, with its saddle at 3.16 eV; one from form A to form B, in which 2 atoms move, but not in step, by 1.91 and 1.48 Å, at 3.21 eV; one from form B to form B, in which 3 atoms move, but not in step, by 2.27, 2.21 and 1.36 Å, at 3.48 eV. Of 80 candidate hops, 5 were followed to a saddle, and 2 of those proved to be several hops in a row. As the potential relaxes them, without DFT, the hops that it followed to a saddle cross the crystal in the ab plane at 3.21 eV, which is at best an upper limit. That figure doesn't count as a value. Halfway along, and roughly relaxed by the potential in the smaller cell, 2 hops whose saddles weren't reached lie at 3.02 eV (though its saddle is probably over 3.19) and 3.30 eV. The search broke down there, so that is no result. Their bands had their highest images at 5.80 eV and 3.73 eV when given up, which is no result either. The search was then repeated with PET-OMat as the potential. As the potential relaxes them, without DFT, the hops that it followed to a saddle cross the crystal in the ab plane at 3.36 eV, which is at best an upper limit. That figure doesn't count as a value. Halfway along, and roughly relaxed by the potential in the smaller cell, one hop whose saddle wasn't reached lies at 3.65 eV. The search broke down there, so that is no result. Its band had its highest image at 4.38 eV when given up, which is no result either. Every barrier, place, length and energy here, but the perfect crystal's, comes from structures that the learned potential relaxed and DFT didn't. Fixed settings of the search for hops, unless a run says otherwise: BFGS relaxes the defect's forms to 0.015 eV/Å or for 150 steps, whichever comes first. Each hop is first relaxed halfway along, in up to 5 of the roomiest ways past the atoms in between. Only hops that may bear on a barrier, and a few more, get a band, by one of those ways. Another way gets one only if its middle lies below that band's top, so a lower way can be missed. A band starts with 5 to 9 images between its ends, and has springs of 1 eV/Å² and the improved tangent. FIRE moves it to 0.3 eV/Å or for 25 steps, and then, with its top image climbing and looser limits for the others, to 0.04 eV/Å or for 80 steps. A band that passes a resting place is split there. A top image that hasn't settled is then moved on its own, by BFGS. A hop is given up if its ends relax to other places, if over 0.12 eV/Å is left on its top image, or if an atom jumps over 2.2 Å between images. In a larger cell BFGS relaxes each form and saddle to 0.01 eV/Å or for 110 steps, with a saddle kept from moving along its unstable mode, or along its band if none is found. It counts as lost there if its fastest atom's distance to one of its 4 nearest neighbours changes by over 0.3 Å. Any band still running 120 minutes into the search is stopped, and so is any relaxation at 180 minutes. Fixed settings of the denser bands in PET-MAD: up to 12 hops that still have no saddle, and may decide the easiest path or the barrier that was asked for, get such bands from two starts, and keep the lower. Those have 7 to 35 images between their ends, whatever number the run has set, and springs of 5 eV/Å². FIRE moves them whole for up to 250 steps, and only then do their top images climb, by BFGS. They are given up 220 minutes into the search, and in this potential the search's other two limits on time are 180 minutes longer than usual. Within one search, any second potential only recalculates the energies, with no atom moved, and its figures aren't given here."]}, "run_times": {"this_calculation": ["The learned potential PET-MAD, relaxations and nudged elastic bands for an interstitial's hops, then single points of the smaller cell in PET-OMat (89 atoms, at least 5 paths, minima and saddles relaxed again with 265 atoms): 4.4 h on 16 vCPUs (AMD EPYC).", "The learned potential PET-OMat, relaxations and nudged elastic bands for an interstitial's hops, then single points of the smaller cell in PET-MAD (89 atoms, at least 16 paths, minima and saddles relaxed again with 265 atoms): 5.1 h on 16 vCPUs (AMD EPYC).", "Together these used 151 vCPU-hours."]}}